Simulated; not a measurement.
{"formula": "HfCo4Ge2", "space_group": "P4_2/mnm", "property": "relaxed structure and formation energy", "method": {"name": "r²SCAN", "program": "dft", "known_error": "On magnetic metals in our tests, it missed measured formation enthalpies by 0.08 eV per atom and volumes by 2% on average. Its competing phases and elements may have used any of our builds. Put on one zero, their energies agreed within 0.13 meV per atom in nine of ten, but about one magnetic run in fifty ended in another state."}, "notes": ["A learned potential took the relaxation's first steps, and DFT finished it. No distortion of lower symmetry was looked for, except any that an order of spins or orbitals brings, so the crystal may be unstable against one.", "The values with spin–orbit coupling rest on a further run, with no atom moved and the spins started along c. All the others leave it out.", "The hull is built from a list of measured and predicted phases of these elements, in the same method. Most of those were relaxed by a learned potential and then loosely by DFT, which in a few left the potential's cell as it was.", "In our tests the cohesive energies of 22 transition metals missed by 0.4 eV per atom on average, and a compound carries its elements' errors in proportion.", "The states at the Fermi level are averaged over about 0.1 eV.", "The formation energy is relative to hcp Hf, ferromagnetic fcc Co (lower in r²SCAN than its usual form) and diamond Ge.", "Our list of phases has no other structure of this formula, so none was compared.", "r²SCAN puts the magnetic metals Cr, Fe and Co too low in energy beside many of their compounds, so one that has been made can seem unstable, most of all where that element is among its competing phases. In our tests, the formation energies of CoSb, Co₂P, Zr₂Co, HfCo₂, FeGe, FeSi and Cr₃Si lay about 0.1 to 0.2 eV per atom above measured ones, but those of Pt's alloys with Cr or Fe (CrPt₃, FePt, FePt₃ and Fe₃Pt) lay about as far below.", "r²SCAN can give a metal moments that are too large, or that the real one lacks, and can choose the wrong order."], "structure": {"cell": {"a": 6.919, "c": 3.877}, "sites": [["Hf", "2a", 0, 0, 0], ["Co", "8i", 0.1441, 0.5974, 0], ["Ge", "4f", 0.2886, 0.2886, 0]], "relaxed_in": "r²SCAN", "before_relaxation": {"source": "a calculated one from the Alexandria database", "space_group": "P4_2/mnm", "cell": {"a": 7.044, "c": 3.72}, "sites": [["Hf", "2a", 0, 0, 0], ["Co", "8i", 0.1484, 0.5872, 0], ["Ge", "4f", 0.2821, 0.2821, 0]]}}, "values": {"formation_energy_eV_per_atom": -0.246, "energy_above_hull_meV_per_atom": 75, "cohesive_energy_eV_per_atom": 4.96, "band_gap_eV": 0.0, "states_at_fermi_level_per_eV_per_atom": 0.57, "unenhanced_sommerfeld_coefficient_mJ_per_K2_per_mol_of_atoms": 1.34, "density_g_per_cm3": 10.01, "volume_Å3_per_atom": 13.26, "magnetic_order": "ferromagnetic", "kind_of_order_is_decided_in_this_method": true, "net_moment_μB_per_formula_unit": 6.31, "formation_energy_with_spin_orbit_eV_per_atom": -0.245, "band_gap_with_spin_orbit_eV": 0.0, "states_at_fermi_level_with_spin_orbit_per_eV_per_atom": 0.58, "dimensions_of_bonding": 3, "is_polar": false, "nearest_neighbours_Å": {"Co–Ge": 2.36, "Hf–Ge": 2.82}, "neighbours": {"Hf": "6 Ge (2 at 2.82 and 4 at 2.83 Å) and 12 Co (4 at 2.96 and 8 at 3.21 Å)", "Co": "3 Ge (1 at 2.36 and 2 at 2.39 Å), 6 Co (1 at 2.41, 1 at 2.53 and 4 at 2.58 Å) and 3 Hf (1 at 2.96 and 2 at 3.21 Å) [1 more Ge at 3.10 Å]", "Ge": "6 Co (2 at 2.36 and 4 at 2.39 Å) and 3 Hf (1 at 2.82 and 2 at 2.83 Å)"}, "shortest_distances_of_other_pairs_Å": {"Hf–Hf": 3.88, "Ge–Ge": 3.88}, "lowest_mixture_of_other_formulas": [{"formula": "Hf4Co7Ge6", "space_group": "Im-3m", "share_of_atoms": 0.607, "formation_energy_eV_per_atom": -0.505, "structure_is_from": "the Materials Project"}, {"formula": "Co", "share_of_atoms": 0.25}, {"formula": "CoGe", "space_group": "Pnma", "share_of_atoms": 0.143, "formation_energy_eV_per_atom": -0.104, "structure_is_by_analogy": true}], "energy_above_that_mixture_meV_per_atom": 75}, "run_times": {"relaxation_and_ground_state": ["The learned potential PET-OMat, first guess at the structure, which DFT may not use (14 atoms): 9 s on 4 vCPUs (AMD EPYC).", "r²SCAN single point, 5 runs (14 atoms): from 16 s (224 k-points, light settings) to 54 s (250 k-points, spin-polarised, light settings) on 4 vCPUs (Intel Xeon), summing to 3.0 min.", "r²SCAN single point, 19 runs (spin-polarised): from 13 s (14 atoms, 224 k-points, light settings) to 6.5 min (56 atoms, 5×5×5 k-mesh) on 16 vCPUs, summing to 23 min.", "r²SCAN relaxation, 5 runs (spin-polarised): from 22 s (14 atoms, 192 k-points, 5 steps) to 6.3 min (56 atoms, 75 k-points, 11 steps) on 16 vCPUs (Intel Xeon), summing to 11 min.", "r²SCAN single point with band energies (14 atoms, 450 k-points, bands at 138 k-points, spin-polarised): 58 s on 16 vCPUs (Intel Xeon).", "r²SCAN single point with density of states (14 atoms, 108 k-points, 864-point k-mesh for the density of states, spin-polarised): 27 s on 16 vCPUs (Intel Xeon).", "r²SCAN+SOC single point with density of states (14 atoms, 108 k-points, 864-point k-mesh for the density of states): 98 s on 16 vCPUs (Intel Xeon).", "Together these used 10 vCPU-hours."]}}